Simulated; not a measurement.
{"formula": "MgInGa14", "space_group": "Amm2", "property": "Bader charges", "method": {"name": "r²SCAN, with Bader's analysis of the density", "program": "our DFT code", "known_error": "In our tests on over 100 crystals, our DFT code's and VASP's mean charges of an element differed by 0.01 e in the median, and by about 0.3 e at most, in perchlorates, where our DFT code's match a calculation with all the electrons."}, "notes": ["Sites are numbered by element in the order of the structure's list, and are given only where an element's atoms differ by 0.05 e or more.", "A Bader charge is not an oxidation state: in a salt it's usually smaller, and in an alloy it also counts how the atoms share the space.", "Our own script averages the atoms' charges, and gives any maximum of the density on a bond between two like atoms of a non-metal or metalloid to those atoms.", "Electrons between the atoms, as in an electride, count as an atom's unless the density has a maximum there."], "caution": "The crystal's structure or ground state is in some doubt; see the notes after the results.", "values": {"mean_charges_e": {"Mg": 1.52, "In": 0.17, "Ga": -0.12}, "charges_of_unlike_sites_e": {"Ga1": -0.01, "Ga2": -0.07, "Ga3": -0.24, "Ga4": -0.12, "Ga5": -0.17, "Ga6": 0.0, "Ga7": -0.14}, "mean_basin_volumes_Å3": {"Mg": 7.3, "In": 22.5, "Ga": 19.4}}, "structure": {"cell": {"a": 7.87, "b": 7.706, "c": 9.95}, "sites": [["Mg", "2a", 0, 0, 0], ["In", "2a", 0, 0, 0.4689], ["Ga", "2b", 0.5, 0, -0.0086], ["Ga", "2b", 0.5, 0, 0.4344], ["Ga", "4c", 0.247, 0, 0.7886], ["Ga", "4c", 0.2489, 0, 0.23], ["Ga", "4d", 0, 0.2414, 0.7415], ["Ga", "4e", 0.5, 0.2642, 0.262], ["Ga", "8f", 0.2762, 0.2733, 0.0503]], "relaxed_in": "r²SCAN", "starting_structure": "a calculated one from the Alexandria database"}, "ground_state": {"method": "r²SCAN", "program": "our DFT code", "energy_above_hull_meV_per_atom": 126, "magnetic_order": "none"}, "notes_on_the_results": {"notes": ["The remaining notes are on the crystal's structure and ground state.", "The crystal's relaxation moved far from the starting structure."]}, "run_times": {"this_property": ["Our DFT code, r²SCAN single point with Bader charges (16 atoms, 300 k-points): 17 s on 16 vCPUs (AMD EPYC)."]}}